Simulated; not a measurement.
{"formula": "Rb3PuCl6", "space_group": "P2_1/c", "property": "Bader charges", "method": {"name": "r²SCAN+U (U = 1 eV on Pu), with Bader's analysis of the density", "program": "our DFT code", "known_error": "In our tests on over 100 crystals, our DFT code's and VASP's mean charges of an element differed by 0.01 e in the median, and by about 0.3 e at most, in perchlorates, where our DFT code's match a calculation with all the electrons."}, "notes": ["A Bader charge is not an oxidation state: in a salt it's usually smaller, and in an alloy it also counts how the atoms share the space.", "Our own script averages the atoms' charges, and gives any maximum of the density on a bond between two like atoms of a non-metal or metalloid to those atoms.", "The values leave out spin–orbit coupling.", "The remaining notes are on the crystal's structure and ground state.", "With spin–orbit coupling a gap in r²SCAN+U is usually too narrow, so it needn't be nearer the real one than the gap without.", "r²SCAN+U can choose the wrong magnetic order, or give one to a crystal that really has none."], "caution": "The crystal's structure or ground state is in some doubt; see the notes after the results.", "structure": {"cell": {"a": 7.748, "b": 8.292, "c": 13.207, "beta": 123.48}, "sites": [["Rb", "2a", 0, 0, 0], ["Rb", "4e", 0.2133, 0.0728, 0.742], ["Pu", "2d", 0.5, 0, 0.5], ["Cl", "4e", 0.1599, 0.1768, 0.4465], ["Cl", "4e", 0.2566, 0.7291, 0.4233], ["Cl", "4e", 0.4001, 0.0604, 0.2709]], "relaxed_in": "r²SCAN+U (U = 1 eV on Pu)", "starting_structure": "a calculated one from the Alexandria database"}, "values": {"mean_charges_e": {"Rb": 0.88, "Pu": 2.07, "Cl": -0.78}, "mean_basin_volumes_Å3": {"Rb": 29.4, "Pu": 20.4, "Cl": 38.0}}, "ground_state": {"method": "r²SCAN+U", "program": "our DFT code", "energy_above_hull_meV_per_atom": 18, "magnetic_order": "ferromagnetic", "kind_of_order_is_decided_in_this_method": false}, "notes_on_the_results": {"notes": ["The basins leave out 5% of the cell, where the density is under 0.001 electrons per bohr³.", "The remaining notes are on the crystal's structure and ground state.", "The ground state's moments on plutonium are the spins alone, without the orbital moments that spin–orbit coupling brings. The real moments on plutonium, and their order, may be quite different, or they may vanish.", "The magnetic order is undecided, since the lowest states are too close to rank with confidence. The spins lie 7.7 Å or more apart and hardly couple, so they would be paramagnetic at all but the lowest temperatures."]}, "run_times": {"this_property": ["Our DFT code, r²SCAN+U single point with Bader charges (20 atoms, 64 k-points, spin-polarised): 53 s on 16 vCPUs (AMD EPYC)."]}}